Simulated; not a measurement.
{"formula": "La2ZnS4", "space_group": "Pnma", "property": "lattice thermal conductivity", "of": {"temperature_K": 600}, "method": {"name": "the phonons' Boltzmann equation with three-phonon, four-phonon and isotope scattering, and wave-like tunnelling between branches, on forces from r²SCAN+rVV10", "program": "The DFT code, phono3py 4.13 and FourPhonon 1.3, with our own scripts for the force constants", "known_error": "In our test of r²SCAN near 300 K on 7 crystals with such strongly damped phonons, it was typically a factor of 1.4 from the measured value, and mostly too low."}, "notes": ["The crystal is taken as perfectly ordered, and any mixing of its elements on one kind of site, as in a solid solution, would usually lower the conductivity, and greatly if their masses differ widely.", "The conductivity is a mean over directions, for the perfect lattice as it is at 0 K, whether or not that survives to this temperature.", "The force constants were fitted to the forces in 50 randomly displaced supercells, with Born charges found by perturbation theory with r²SCAN.", "The strongest bonds set the cubic forces' share, which says little of a loosely held atom.", "The carriers' medians are weighted by the heat that each mode carries, and that of the free path needn't be the product of the other two. These medians follow whichever modes still carry the heat, so more scattering can raise them.", "Branches are counted from the lowest at each wavevector.", "The phonons' mesh has 189 wavevectors, and a listed mode's share of the heat is that of all its equivalent wavevectors together. The modes nearest Γ also stand for the longer waves that the mesh misses, so their shares, and those of the lowest frequencies, depend on the mesh. The four-phonon rates are sampled at random, so the lifetime and share of a mode that is scattered mostly that way can be far off.", "Tunnelling between branches is in the conductivity, and is left out of the shares of the heat and of the medians.", "An element's sites are numbered in the order in which the structure lists them.", "Wavevectors q are in the reciprocal axes of the conventional cell.", "The remaining notes are on the crystal's structure and ground state.", "The gap in r²SCAN+rVV10 is typically 20 to 30% too narrow, by our tests."], "caution": "Some of these results are doubtful; see the notes after them.", "values": {"conductivity_W_per_m_K": 1.1, "conductivity_by_axis_W_per_m_K": {"a": 0.86, "b": 1.4, "c": 1.1}, "isotopically_pure_conductivity_W_per_m_K": 1.1, "conductivity_in_100_nm_grains_W_per_m_K": 0.91, "conductivity_by_axis_within_one_100_nm_grain_W_per_m_K": {"a": 0.7, "b": 1.1, "c": 0.91}, "frequency_below_which_heat_is_carried_in_100_nm_grains_cm-1": {"50%": 37, "90%": 118}, "percent_of_heat_by_the_lowest_three_branches_in_100_nm_grains": 48, "lattice_thermal_diffusivity_mm2_per_s": 0.76, "isochoric_heat_capacity_MJ_per_m3_K": 1.49, "heat_carriers": {"median_free_path_nm": 24, "median_speed_km_per_s": 1.9, "median_lifetime_ps": 9.7, "percent_of_heat_capacity_that_carries_half_the_heat": 0.54}, "frequency_below_which_heat_is_carried_cm-1": {"50%": 31, "90%": 102}, "percent_of_heat_by_frequency_cm-1": {"0 to 20": 24, "20 to 40": 39, "40 to 60": 16, "60 to 80": 6, "80 to 100": 5, "100 to 120": 3, "120 to 140": 2, "140 to 160": 2, "over 160": 3}, "percent_of_heat_by_branch": {"1": 21, "2": 27, "3": 10, "4": 6, "5": 4, "6": 2, "7 to 84": 30}, "modes_that_carry_the_most_heat": [{"branch": 3, "at": "q = (0, 1/7, 0)", "equivalent_wavevectors": 2, "frequency_cm-1": 27, "speed_km_per_s": 4.7, "lifetime_ps": 21, "percent_of_heat": 4.6}, {"branch": 2, "at": "q = (0, 1/7, 1/9)", "equivalent_wavevectors": 4, "frequency_cm-1": 18, "speed_km_per_s": 2.1, "lifetime_ps": 38, "percent_of_heat": 3.2}, {"branch": 4, "at": "q = (0, 1/7, 1/9)", "equivalent_wavevectors": 4, "frequency_cm-1": 37, "speed_km_per_s": 4.2, "lifetime_ps": 9.4, "percent_of_heat": 3.1}, {"branch": 2, "at": "q = (1/3, 1/7, 1/9)", "equivalent_wavevectors": 8, "frequency_cm-1": 24, "speed_km_per_s": 1.9, "lifetime_ps": 22, "percent_of_heat": 3.1}, {"branch": 2, "at": "q = (1/3, 0, 0)", "equivalent_wavevectors": 2, "frequency_cm-1": 17, "speed_km_per_s": 2.0, "lifetime_ps": 45, "percent_of_heat": 3.0}, {"branch": 2, "at": "q = (0, 0, 1/9)", "equivalent_wavevectors": 2, "frequency_cm-1": 13, "speed_km_per_s": 2.1, "lifetime_ps": 65, "percent_of_heat": 3.0}, {"branch": 1, "at": "q = (0, 1/7, 0)", "equivalent_wavevectors": 2, "frequency_cm-1": 13, "speed_km_per_s": 2.2, "lifetime_ps": 59, "percent_of_heat": 2.8}, {"branch": 1, "at": "q = (1/3, 0, 0)", "equivalent_wavevectors": 2, "frequency_cm-1": 16, "speed_km_per_s": 2.0, "lifetime_ps": 38, "percent_of_heat": 2.5}], "heat_capacity_weighted_anharmonic_linewidth_percent_of_frequency": 5.1, "cubic_forces_at_classical_thermal_displacements_percent_of_harmonic": 30, "four_phonon_percent_of_heat_carrying_phonons_scattering": 16, "tunnelling_percent_of_conductivity": 22}, "structure": {"cell": {"a": 14.112, "b": 8.438, "c": 6.4}, "sites": [["La", "4a", 0, 0, 0], ["La", "4c", 0.229, 0.25, 0.4829], ["Zn", "4c", 0.4051, 0.25, 0.9066], ["S", "4c", 0.0616, 0.25, 0.7329], ["S", "4c", 0.4101, 0.25, 0.2645], ["S", "8d", 0.1693, 0.5291, 0.2515]], "relaxed_in": "r²SCAN+rVV10", "starting_structure": "a guess, made by putting other elements into another crystal's structure, and relaxing or resizing it with learned potentials"}, "ground_state": {"method": "r²SCAN+rVV10", "program": "dft", "energy_above_hull_meV_per_atom": 95, "magnetic_order": "none"}, "notes_on_the_results": {"notes": ["The conductivity would be 19% higher without four-phonon scattering, and unchanged in the relaxation-time approximation.", "Our own correction for the longest sound waves, which phono3py's mesh samples poorly, gives 13% of the conductivity.", "The grains' walls are taken to scatter every phonon. The conductivity in grains includes 0.25 W/(m K) of tunnelling, which was calculated again with the walls' scattering added to the modes' widths. The values by axis within one grain include tunnelling.", "Tunnelling isn't calculated again for the mean values without four-phonon scattering and with one isotope of each element, but is held at 0.25 W/(m K).", "By the fitted force constants, the lowest optical mode at Γ is 28 cm⁻¹, with 74% of its kinetic energy on La (66% on La1) and 22% on S (15% on S1); and the lowest mode of the waves that double the cell, at q = (1/2, 0, 0), is 24 cm⁻¹, moving the atoms mostly along c, with 64% of its kinetic energy on La (33% on La2 and 31% on La1), 24% on S (11% on S3) and 12% on Zn. Under 40 cm⁻¹ the fit can be off by tens of cm⁻¹, and can hide a weak instability. A mode can be low because its atoms are heavy, so these shares needn't show which atom is held most loosely.", "At 600 K its phonons are strongly damped. Heat then also shifts their frequencies, which is left out, and can change the value by a third or more.", "A separate calculation of its harmonic spectrum, by frozen waves, found no imaginary mode at its own wavevectors."]}, "run_times": {"this_property": ["Drawing of randomly displaced supercells: 3 s on 4 vCPUs (AMD EPYC).", "r²SCAN+rVV10 single point, 54 runs: from 12 s (84 atoms, 3 k-points) to 4.0 min (140 atoms, 2×2×2 k-mesh) on 16 vCPUs, summing to 53 min.", "r²SCAN DFPT permittivity and Born charges with their ground state (28 atoms, 18 k-points, further k-points of its own for the field's response): 43 s on 16 vCPUs (Intel Xeon).", "phono3py and FourPhonon, phonon Boltzmann transport with three-phonon scattering and randomly sampled four-phonon processes, after a fit of force constants to given forces (28 atoms, 189 three-phonon q-points): 6.3 min on 16 vCPUs (Intel Xeon).", "Together these used 16 vCPU-hours."]}}